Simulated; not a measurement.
{"property": "how strain changes a hop's barrier", "host": "zinc-blende ZnS", "formula": "ZnS", "defect": "an interstitial Ta", "symbol": "Ta_i", "method": "Plane-wave PAW DFT, in a supercell of 256 sites with one k-point away from Γ, Gaussian smearing of 0.01 eV and no symmetry, at 0 K and without vibrations, dispersion or spin–orbit coupling. The starts are the lowest form and the highest saddle of the lowest path for long-range travel that a search with elastic bands had found in r²SCAN, without strain and with an older build. r²SCAN relaxed the atoms to 0.005 eV/Å without strain, and to 0.01 at each strain of the series. The saddle, to twice those forces, came from a minimum-mode search that tested its curvature and order once but not its ends, and was mostly followed by relaxations across that mode and our own Newton steps along it. HSE06 and PBEsol each moved the atoms again, without strain. Each method has its own lattice and elastic constants, and its cutoff's middle is 450 eV in r²SCAN, 390 eV in HSE06 and 390 eV in PBEsol. Each relaxed cell was searched for lower electronic states, with an open shell's net spin held. A strained one starts from the unstrained structure and magnetic order, so another form may come lower under strain. Dipoles come from the stress less the perfect supercell's, averaged over the defect's own symmetry. Charged formation energies have Kumagai and Oba's correction, with r²SCAN's static permittivity and its slope in the strain. Their dipoles take the band edge's own slope, in place of the program's estimated offset. A barrier is a plain difference of energies.", "known_error": "This kind missed its check against measurements. The main methods missed five measured migration volumes, all small, by 93% of their mean size on average. Only one was in a host with a gap, germanium, where r²SCAN has the right sign but over twice the size. No saddle's anisotropy was checked. A migration volume can depend on the supercell's size, mostly in oxides and Ge. In r²SCAN a larger supercell changed 13 of 77 migration volumes by over 10% and 0.5 Å³, with a median of 19% among those. Ten of them were among the 32 in oxides, and two among the five in Ge.", "definitions": "Strain and stress are positive in tension. The conventional cell's a lies along x and its b in the plane of x and y, and tensors are listed as xx, yy, zz, yz, xz and xy. The elastic dipole is minus the formation energy's slope in the strain, with the atoms' chemical potentials fixed. The relaxation volume is that energy's slope in the pressure, where 1 Å³ is 6.24 meV/GPa. It's the crystal's change of volume at a fixed number of sites. An atom's listed neighbours are only its nearest, and may leave out bonds that are over about a tenth longer. A charged defect's values depend on where its electrons go, and have the Fermi level tied to the valence band's top unless they name the conduction band. Where a strain splits either edge, dipoles and slopes take its mean. The barrier is the saddle's energy over the lowest form's, which needn't lie beside it, and leaves out the defect's formation. The migration dipole is the saddle's less the mean over the lowest form's orientations, and a positive migration volume means that pressure raises the barrier. Under biaxial strain the crystal is a film on the named plane with a free face, and under uniaxial stress a bar along the named direction with free sides, both by linear elasticity. Slopes are for the printed orientation under each equivalent plane or direction. The series takes at each sign the one that lowers the energy most, as if the defect could turn, and does so for the form and the saddle separately, so it gives the easiest copy of this hop, which needn't be enough for long-range travel. The barrier's slopes hold only while a strain splits the lowest form's orientations by less than kT.", "notes": ["By the search, a change of spin on the way could lower the barrier.", "This charge needn't be the stable one at a given Fermi level."], "host_crystal": {"space_group": "F-43m", "a_b_c_Å": {"r²SCAN": [5.39, 5.39, 5.39], "HSE06": [5.425, 5.425, 5.425], "PBEsol": [5.357, 5.357, 5.357]}, "volume_per_atom_Å3": {"r²SCAN": 19.58, "HSE06": 19.96, "PBEsol": 19.21}, "bulk_modulus_GPa": {"r²SCAN": 79, "HSE06": 75, "PBEsol": 79}, "elastic_constants_in_r²SCAN_GPa": {"C11": 107, "C12": 64, "C44": 50}, "band_gap_eV": {"r²SCAN": 2.71, "HSE06": 3.28, "PBEsol": 2.09}, "gap_under_pressure_meV_per_GPa": {"r²SCAN": 58.5, "HSE06": 63.2, "PBEsol": 54.6}}, "lowest_form": {"charge": 2, "net_spin_μB": 3, "structure_in_r²SCAN": {"point_group_within_0.04_Å": "-43m", "in_words": "One Ta lies between the sites, with 6 S at 2.65 Å and 4 Zn at 2.68 Å. The host's other largest moves are Zn by 0.35 Å, Zn by 0.34 Å, Zn by 0.34 Å and Zn by 0.34 Å. The largest moments, in μB, are 1.83 on Ta, 0.11 on S, 0.11 on S and 0.11 on S.", "nearest_atoms_Å": ["Ta 0.00 0.00 0.00", "S 0.00 0.00 2.65", "S 0.00 0.00 -2.65", "S 0.00 -2.65 0.00", "S 2.65 0.00 0.00", "S -2.65 0.00 0.00", "S 0.00 2.65 0.00", "Zn 1.55 1.55 1.55", "Zn 1.55 -1.55 -1.55", "Zn -1.55 1.55 -1.55", "Zn -1.55 -1.55 1.55"]}, "Bader_charges_and_volumes_in_r²SCAN": "Ta +1.35 e and 15.1 Å³; the perfect host's S -0.97 e and 26.1 Å³; the perfect host's Zn +0.97 e and 13.1 Å³", "elastic_dipole_eV": {"r²SCAN": [10.7, 10.7, 10.7, 0.0, 0.0, 0.0], "HSE06": [9.7, 9.7, 9.7, 0.0, 0.0, 0.0], "PBEsol": [10.0, 10.0, 10.0, 0.0, 0.0, 0.0]}, "relaxation_volume_Å3": {"r²SCAN": 21.9, "HSE06": 20.7, "PBEsol": 20.2}, "relaxation_volume_with_the_Fermi_level_at_the_conduction_band_Å3": {"r²SCAN": 40.6, "HSE06": 40.9, "PBEsol": 37.7}}, "saddle": {"charge": 2, "net_spin_μB": 3, "structure_in_r²SCAN": {"point_group_within_0.04_Å": "m", "in_words": "One Ta lies between the sites, with 3 S at 2.41 to 2.46 Å, 1 Zn at 2.81 Å and 3 Zn at 3.06 to 3.16 Å. One Zn lies between the sites, with 2 S at 2.23 to 2.31 Å, 2 S at 2.63 Å and 1 Ta at 2.81 Å. A site of Zn, which in the perfect crystal has 4 neighbours at a mean 2.33 Å, is empty, with 2 S at 2.46 Å and 2 S at 2.63 to 2.75 Å from its middle. The host's other largest moves are S by 0.42 Å and S by 0.30 Å. The largest moments, in μB, are 2.00 on Ta, 0.15 on S and 0.14 on Zn.", "nearest_atoms_Å": ["Ta -1.05 0.47 0.47", "Zn 1.57 -0.24 -0.24", "S 0.98 -1.76 -1.76", "S 1.08 1.35 1.35", "S -1.93 1.20 -1.65", "S -1.92 -1.65 1.20", "S 3.44 -1.55 1.06", "S 3.44 1.06 -1.55", "Zn -0.68 2.62 2.62", "Zn -3.31 2.55 -0.27", "Zn -3.31 -0.27 2.55"]}, "Bader_charges_and_volumes_in_r²SCAN": "Ta +1.28 e and 19.9 Å³; Zn +0.85 e and 13.1 Å³", "elastic_dipole_eV": {"r²SCAN": [14.1, 15.5, 15.5, 1.2, -0.6, -0.6], "HSE06": [13.4, 14.7, 14.7, 0.9, -0.6, -0.6], "PBEsol": [13.4, 14.7, 14.7, 1.4, -0.8, -0.8]}, "relaxation_volume_Å3": {"r²SCAN": 30.7, "HSE06": 30.5, "PBEsol": 29.0}, "relaxation_volume_with_the_Fermi_level_at_the_conduction_band_Å3": {"r²SCAN": 49.4, "HSE06": 50.8, "PBEsol": 46.4}}, "hop": {"largest_moves_between_its_ends": "Zn by (2.4, 0.2, 0.2) Å and Ta by (1.3, -1.2, -1.5) Å", "barrier_eV": {"r²SCAN": 1.49, "HSE06": 1.56, "PBEsol": 1.64}, "migration_dipole_eV": {"r²SCAN": [3.4, 4.8, 4.8, 1.2, -0.6, -0.6], "HSE06": [3.7, 5.1, 5.1, 0.9, -0.6, -0.6], "PBEsol": [3.5, 4.7, 4.7, 1.4, -0.8, -0.8]}, "migration_volume_Å3": {"r²SCAN": 8.8, "HSE06": 9.9, "PBEsol": 8.7}, "slopes_of_the_barrier": {"meV_per_%_of_biaxial_strain": {"(0 0 1), (0 1 0)": {"r²SCAN": -24, "HSE06": -28, "PBEsol": -25}, "(1 0 0)": {"r²SCAN": -56, "HSE06": -57, "PBEsol": -52}}, "meV_per_%_of_strain_under_uniaxial_stress": {"[1 1 0], [1 0 1]": {"r²SCAN": -7, "HSE06": -8, "PBEsol": -5}, "[1 -1 0], [1 0 -1]": {"r²SCAN": -18, "HSE06": -21, "PBEsol": -21}, "[0 1 1]": {"r²SCAN": -40, "HSE06": -37, "PBEsol": -40}, "[0 1 -1]": {"r²SCAN": -17, "HSE06": -21, "PBEsol": -13}}}, "classical_rates_with_an_assumed_prefactor_of_1e13_per_s": {"at_400_°C": {"log10_of_hops_per_s": {"r²SCAN": 1.9, "HSE06": 1.3, "PBEsol": 0.7}, "factor_at_1_GPa_of_pressure": {"r²SCAN": 0.39, "HSE06": 0.35, "PBEsol": 0.39}, "range_of_the_methods_in_decades": 1.2}}}, "agreement_of_the_methods": "Each of the defect's volumes and slopes has 3 methods. Of the 11 that aren't close to zero, they agree on every sign, and their range is a median 9% of the largest size.", "series_in_r²SCAN": {"hydrostatic_pressure": {"volume_change_%": [-1.5, 0.0, 1.5], "pressure_GPa": [1.22, 0.0, -1.14], "lowest_form": {"mean_distance_from_Ta_to_its_6_nearest_S_Å": [2.635, 2.647, 2.658]}, "saddle": {"mean_distance_from_Ta_to_its_3_nearest_S_Å": [2.42, 2.426, 2.432]}, "barrier_eV": [1.55, 1.485, 1.42]}, "biaxial_strain_on_(0 0 1)_unless_another_is_named": {"strain_%": [-2.0, -1.0, 0.0, 1.0, 2.0], "stress_GPa": [-2.03, -0.98, 0.0, 0.92, 1.78], "volume_change_per_unit_strain": 0.8, "lowest_form": {"mean_distance_from_Ta_to_its_6_nearest_S_Å": [2.635, 2.641, 2.647, 2.653, 2.659]}, "saddle": {"plane": ["(0 0 1)", "(0 0 1)", null, "(1 0 0)", "(1 0 0)"], "mean_distance_from_Ta_to_its_3_nearest_S_Å": [2.417, 2.423, 2.426, 2.429, 2.432]}, "barrier_eV": [1.508, 1.503, 1.485, 1.423, 1.346]}, "uniaxial_stress_along_[1 1 0]_unless_another_is_named": {"strain_%": [-1.0, 0.0, 1.0], "stress_GPa": [-0.99, 0.0, 0.96], "volume_change_per_unit_strain": 0.41, "lowest_form": {"mean_distance_from_Ta_to_its_6_nearest_S_Å": [2.644, 2.647, 2.65]}, "saddle": {"direction": ["[1 1 0]", null, "[0 1 1]"], "mean_distance_from_Ta_to_its_3_nearest_S_Å": [2.421, 2.426, 2.427]}, "barrier_eV": [1.49, 1.485, 1.443]}}, "run_times": ["r²SCAN relaxation and search for lower states of the perfect supercell, in the DFT code (256 atoms): 191 s on 32 vCPUs (AMD EPYC).", "r²SCAN relaxation and search for lower states, in the DFT code (257 atoms): 518 s on 32 vCPUs (AMD EPYC 9755).", "r²SCAN relaxations and searches for lower states under strain of the perfect supercell, in the DFT code, 5 runs (256 atoms): 377 to 923 s each on 32 vCPUs (AMD EPYC, Intel Xeon).", "r²SCAN relaxations and searches for lower states under strain, in the DFT code (257 atoms): 2,918 s on 32 vCPUs (Intel Xeon 6975P-C).", "r²SCAN saddle search and search for lower states, in the DFT code (257 atoms): 3,092 s on 32 vCPUs (AMD EPYC 9755).", "r²SCAN saddle searches and searches for lower states under strain, in the DFT code (257 atoms): 4,582 s on 32 vCPUs (AMD EPYC 9755).", "HSE06 relaxation and search for lower states of the perfect supercell, in the DFT code (256 atoms): 50 s on one H200.", "HSE06 relaxation and search for lower states, in the DFT code (257 atoms): 80 s on one H100.", "HSE06 saddle search and search for lower states, in the DFT code (257 atoms): 117 s on one H100.", "PBEsol relaxation and search for lower states of the perfect supercell, in the DFT code (256 atoms): 278 s on 16 vCPUs (Intel Xeon).", "PBEsol relaxation and search for lower states, in the DFT code (257 atoms): 379 s on 16 vCPUs (Intel Xeon 6975P-C).", "PBEsol saddle search and search for lower states, in the DFT code (257 atoms): 997 s on 16 vCPUs (Intel Xeon 6975P-C)."]}